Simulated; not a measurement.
{"material": "amorphous Si₇₅B₂₅ oxide", "nominal_atomic_percent": {"B": 8.7, "O": 65.22, "Si": 26.09}, "how_its_cells_were_made": "The learned potential PET-MAD-S 1.6 cooled 6 melts of about 100 atoms (starting temperature 4200 to 4500 K) at 120 K/ps, with its pressure corrected to DFT's, to 45% of their starting temperature, and then to 300 K in a few ps. VASP, in r²SCAN+rVV10 without spin, then relaxed each glass's atoms and volume at 0 K. Springs kept the hot anions from pairing. So fast a quench leaves more disorder than a real glass has, and the composition may really crystallise or unmix.", "cell": "Number 3 of 6. One cell's values scatter about the glass's.", "atoms_in_the_cell": {"B": 8, "O": 64, "Si": 26}, "structure": {"method": "A learned potential's quench, last relaxed in r²SCAN+rVV10 by our DFT code.", "cubic_cell_side_angstrom": 11.107, "positions_angstrom": {"B": [[1.11, 5.39, 10.74], [5.66, 9.25, 7.79], [2.58, 5.07, 7.47], [2.92, 3.19, 1.97], [5.32, 11.0, 0.85], [7.62, 2.47, 9.38], [3.56, 1.6, 0.23], [3.12, 8.86, 10.39]], "O": [[5.06, 2.47, 8.34], [6.92, 4.55, 4.31], [1.73, 10.78, 5.57], [1.56, 8.54, 4.12], [4.32, 8.53, 10.95], [2.34, 9.72, 11.1], [8.43, 10.06, 9.74], [2.39, 5.87, 10.84], [3.18, 6.26, 7.75], [9.06, 7.61, 10.0], [4.51, 8.57, 7.49], [8.44, 4.93, 6.45], [0.88, 4.03, 10.79], [10.9, 9.43, 10.62], [5.03, 10.59, 2.14], [5.38, 2.62, 3.27], [3.41, 7.8, 2.32], [0.5, 1.11, 3.72], [2.08, 3.44, 3.04], [10.96, 4.41, 2.02], [5.86, 0.47, 4.66], [8.52, 11.0, 5.42], [7.43, 3.71, 1.9], [0.04, 6.23, 10.63], [0.5, 1.95, 1.2], [0.15, 4.26, 4.58], [3.21, 1.1, 4.06], [8.35, 8.37, 5.17], [0.81, 10.56, 1.76], [1.98, 8.4, 6.69], [9.56, 0.53, 1.98], [4.51, 2.43, 5.77], [2.85, 3.91, 8.16], [1.66, 4.96, 6.48], [6.52, 10.7, 0.25], [8.38, 3.06, 8.41], [4.89, 6.23, 0.73], [3.54, 4.25, 1.43], [2.63, 8.37, 9.23], [10.72, 9.33, 5.88], [3.13, 1.94, 1.48], [1.48, 2.31, 5.8], [9.51, 3.05, 0.3], [9.87, 9.63, 3.51], [5.96, 4.33, 6.78], [4.46, 0.61, 0.07], [9.61, 5.35, 8.75], [5.84, 10.04, 8.89], [10.58, 3.55, 7.05], [6.48, 6.68, 5.76], [6.96, 1.83, 6.5], [3.14, 2.25, 10.21], [8.92, 9.13, 1.08], [7.28, 1.16, 9.26], [7.46, 10.29, 2.9], [4.54, 4.43, 10.05], [7.84, 2.08, 4.02], [5.99, 8.24, 1.9], [1.56, 6.08, 3.18], [5.83, 8.89, 4.38], [0.94, 8.04, 1.54], [6.68, 9.12, 6.9], [8.56, 5.4, 0.11], [7.16, 3.19, 10.46]], "Si": [[9.37, 9.62, 5.05], [9.59, 6.11, 10.16], [8.95, 10.17, 2.3], [3.9, 3.24, 9.18], [0.93, 4.6, 3.22], [5.65, 2.74, 6.86], [1.22, 9.25, 5.55], [3.07, 7.89, 7.76], [6.05, 9.52, 2.9], [6.9, 3.25, 3.34], [7.36, 0.99, 5.15], [0.7, 3.72, 6.01], [6.79, 8.25, 5.53], [6.98, 10.78, 9.79], [9.23, 4.21, 7.67], [0.06, 0.78, 2.21], [11.0, 3.36, 0.78], [4.62, 7.73, 1.23], [1.74, 1.08, 4.78], [9.33, 9.06, 10.62], [0.93, 9.41, 0.67], [4.7, 1.61, 4.38], [3.82, 5.18, 0.17], [6.97, 5.15, 5.81], [8.12, 3.88, 0.45], [1.86, 7.63, 2.82]]}}, "density": {"method": "The volume that VASP's r²SCAN+rVV10 gave after the learned potential's quench.", "known_error": "It was 4% from the measured density (root mean square) in 45 oxide glasses and dense films.", "g_per_cm3": 2.23}, "thermal_conductivity": {"method": "Calculated by the harmonic theory of Allen and Feldman, in r²SCAN+rVV10 without spin, by our plane-wave PAW DFT code. That relaxed the cell's atoms again at its volume, to 0.003 eV/Å, and found its force constants by perturbation theory, at 500 eV and Γ. They were interpolated to 4×4×4 wavevectors, with the long-ranged forces of the Born charges. A mode's diffusivity sums its couplings to the others by the heat flux, and we gave that sum's delta function a Gaussian's standard deviation of 1.6 meV, which is four spacings of the lower half of the modes. The modes have Bose–Einstein statistics, and the structure is frozen at every temperature. Anharmonicity, the long free paths of sound waves, any electrons' heat and a film's interfaces are left out.", "known_error": "It usually reads low, and it failed its check on films. For about 55 bulk oxide glasses at room temperature, it gave a median 0.8 of the measured value, and 0.65 to 1.1 for eight in ten. About a quarter of those were measured as diffusivities, which we multiplied by our own heat capacities. For 19 oxide and nitride films the median was 0.8 too, but that range was 0.5 to 1.6, and it predicted the changes between one laboratory's films no better than assuming none. In–Zn and In–Ga–Zn oxides read 0.45 to 0.75, and no oxide of Hf or Zr could be checked. Other temperatures are nearly unchecked, and the cold values can be much lower still, as Si₃N₄'s was at 100 K.", "at_300_k_w_per_m_k": 0.858, "along_x_y_and_z_at_300_k_w_per_m_k": [0.747, 0.939, 0.889], "by_temperature_w_per_m_k": {"100 K": 0.411, "150 K": 0.58, "200 K": 0.701, "250 K": 0.79, "300 K": 0.858, "400 K": 0.953, "500 K": 1.01, "600 K": 1.06}}, "dielectric_response": {"method": "Perturbation theory in r²SCAN+rVV10 by our DFT code, on a shifted 2×2×2 mesh, with the ions' part from the harmonic modes at Γ. One soft mode can dominate that part in a cell.", "known_error": "These weren't themselves checked against measurements. In 356 oxide cells both constants were a median 2% above those of a method in VASP, whose static constant erred by about 25% against measured oxides. That one was 1.6 to 1.8 times too high for five of nine films with much La or Zr, and only 0.4 to 0.6 of the four highest measured constants, those of Nb₂O₅, SrTa₂O₆, LaLuO₃ and a bismuth borate.", "electronic_dielectric_constant": 2.19, "static_dielectric_constant": 3.83, "mean_born_charges_e": {"B": 2.25, "O": -1.61, "Si": 3.26}}, "run_times": ["r²SCAN+rVV10 relaxation, perturbation theory with a field and Allen–Feldman sums in our DFT code (98 atoms): 346 s on 16 vCPUs (AMD EPYC)."]}